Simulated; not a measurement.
{"material": "monolayer h-BN on Pt(110)", "family": "monolayer boron nitride on conductors", "design": {"channel": "h-BN", "contact": "Pt", "face": "(110)"}, "system": "monolayer h-BN on Pt(110)", "channel": "h-BN", "contact": "Pt", "contact_structure": "fcc", "contact_face": "(110)", "method": "One unstrained sheet on a slab of the contact, relaxed in r²SCAN+rVV10 by our DFT code, with 0.1 eV of Gaussian smearing, from a structure that the learned potential PET-MAD had chosen and relaxed. The free sheet's HSE06 band edges, with spin–orbit shifts from r²SCAN in VASP, are placed by the electrostatic potential at the sheet's innermost atoms. The values are the cells' weighted mean.", "check_against_measurements": {"summary": "Against published spectra on nine clean conductors (graphite, and faces of Cu, Ni, Pt, Ir, Rh and Ru, such as those of Fernandez et al.), the hole barriers were all too low, by 0.49 eV on average. The change from one contact to another was 0.40 eV off (root mean square), against 0.93 for predicting no change, or 0.39 against 0.52 without Ni. Rh counts at the upper of its two bands, and Ru at an upper band that was read by eye from a figure of Brugger et al. (2008). With the value that they state, the change is 1.14 eV off, against 1.44. A tenth measured contact gave no result. The other properties, the metallic compounds and the layered conductors but graphite weren't compared. These figures are from single relaxations, with no second start close to the contact.", "properties": {"hole barrier": {"bar": "missed, with an error in a change of 1.14 eV if Ru counts at its source's own value, against a bar of 0.40 and 1.44 for predicting no change, though the least resolved change rests on the 0.40 eV that its upper band gives", "least_change_taken_as_resolved": "0.4 eV"}}}, "known_limit": "A grown sheet's large moiré, with its tightly and loosely bound regions, isn't represented. Free h-BN's calculated conduction edge lies at Γ and near the vacuum level, so it is probably a diffuse state outside the sheet, which a contact would move. It was shifted rigidly all the same. The barrier to the sheet's own band at K is about 0.5 eV higher.", "limits": "This is an ideal, clean and static contact to an undoped sheet, unlike a metal that is evaporated straight onto one. The free sheet's edges are moved rigidly, which leaves out the contact's screening of the gap and the mixing of their states. Barriers read from transistors can be far lower. Only pure Fe, Co and Ni have spin, and no charge density wave is looked for, though a contact's free top layer can relax into one. The sheet can shift one thin slab's work function by up to about 0.3 eV.", "definitions": "The electron barrier is the sheet's conduction edge less the Fermi level, and the hole barrier the Fermi level less its valence edge. The spacing is between the two facing planes of atoms. The work of separation parts the two without letting either relax.", "free_sheet": {"structure": "honeycomb", "lattice_A": [2.499, 2.499], "ionisation_energy_eV": 6.576, "electron_affinity_eV": 0.955}, "values": {"electron_barrier_eV": 2.875, "hole_barrier_eV": 2.745, "work_function_of_slab_underside_eV": 5.429, "vacuum_level_change_on_adding_sheet_eV": -1.317, "rigid_work_of_separation_J_per_m2": 0.652, "spacing_between_outer_planes_A": 2.762}, "cells": [{"contact_thickness": "6 planes", "contact_strains": [0.0242, -0.0301], "area_A2": 86.56, "weight": 0.5, "values": {"electron_barrier_eV": 2.866, "hole_barrier_eV": 2.755, "work_function_of_slab_underside_eV": 5.482, "vacuum_level_change_on_adding_sheet_eV": -1.349, "rigid_work_of_separation_J_per_m2": 0.665, "spacing_between_outer_planes_A": 2.749}, "largest_force_eV_per_A": 0.021, "structure_from_learned_potential": {"cell_A": [[-1.25, 6.494, 0.0], [-12.497, -4.329, 0.0], [0.0, 0.0, 23.701]], "symbols": ["B", "N", "B", "N", "B", "N", "B", "N", "B", "N", "B", "N", "B", "N", "B", "N", "B", "N", "B", "N", "B", "N", "B", "N", "B", "N", "B", "N", "B", "N", "B", "N", "Pt", "Pt", "Pt", "Pt", "Pt", "Pt", "Pt", "Pt", "Pt", "Pt", "Pt", "Pt", "Pt", "Pt", "Pt", "Pt", "Pt", "Pt", "Pt", "Pt", "Pt", "Pt", "Pt", "Pt", "Pt", "Pt", "Pt", "Pt", "Pt", "Pt", "Pt", "Pt", "Pt", "Pt", "Pt", "Pt", "Pt", "Pt", "Pt", "Pt", "Pt", "Pt", "Pt", "Pt", "Pt", "Pt", "Pt", "Pt"], "positions_A": [[-16.739, 1.02, 16.549], [-16.736, 2.457, 16.514], [-17.982, 3.182, 16.608], [-17.985, 4.622, 16.626], [-14.237, 0.989, 16.315], [-14.227, 2.438, 16.177], [-15.516, 3.162, 16.209], [-15.5, 4.62, 16.196], [-16.765, 5.348, 16.386], [-16.741, 6.788, 16.447], [-11.733, 1.011, 16.354], [-11.731, 2.459, 16.372], [-12.972, 3.181, 16.269], [-12.994, 4.617, 16.371], [-14.23, 5.34, 16.312], [-14.239, 6.772, 16.42], [-10.494, 3.17, 16.273], [-10.484, 4.63, 16.26], [-11.748, 5.35, 16.329], [-11.729, 6.79, 16.448], [-7.967, 3.198, 16.428], [-7.986, 4.635, 16.518], [-9.218, 5.355, 16.403], [-9.235, 6.789, 16.483], [-10.48, 7.496, 16.385], [-10.474, 8.953, 16.272], [-5.487, 3.185, 16.65], [-5.483, 4.626, 16.7], [-6.731, 5.354, 16.601], [-6.73, 6.797, 16.668], [-7.978, 7.521, 16.527], [-7.985, 8.967, 16.598], [-0.059, 0.04, 13.902], [-2.022, 1.931, 13.916], [-4.857, -0.835, 13.935], [-4.038, 3.794, 13.912], [-6.861, 1.054, 13.929], [-9.627, -1.642, 13.913], [-8.896, 2.911, 13.917], [-11.719, 0.308, 13.89], [-11.34, 2.571, 12.594], [-12.082, -2.006, 12.607], [-2.463, -0.393, 12.628], [-1.636, 4.215, 12.606], [-4.467, 1.484, 12.652], [-7.229, -1.239, 12.633], [-6.464, 3.366, 12.651], [-9.29, 0.654, 12.601], [-8.904, 2.976, 11.198], [-9.685, -1.623, 11.198], [-12.497, -4.329, 11.198], [-11.716, 0.271, 11.198], [-2.031, 1.894, 11.198], [-4.843, -0.812, 11.198], [-4.062, 3.788, 11.198], [-6.873, 1.082, 11.198], [-6.483, 3.382, 9.721], [-7.264, -1.218, 9.721], [-11.326, 2.57, 9.721], [-9.295, 0.676, 9.721], [-12.107, -2.029, 9.721], [-2.421, -0.406, 9.721], [-1.64, 4.194, 9.721], [-4.452, 1.488, 9.721], [-4.062, 3.788, 8.25], [-4.843, -0.812, 8.25], [-8.904, 2.976, 8.25], [-6.873, 1.082, 8.25], [-9.685, -1.623, 8.25], [0.0, 0.0, 8.25], [-11.716, 0.271, 8.25], [-2.031, 1.894, 8.25], [-1.64, 4.194, 7.0], [-2.421, -0.406, 7.0], [-6.483, 3.382, 7.0], [-4.452, 1.488, 7.0], [-7.264, -1.218, 7.0], [-11.326, 2.57, 7.0], [-9.295, 0.676, 7.0], [-12.107, -2.029, 7.0]]}, "structure_after_dft": {"cell_A": [[-1.25, 6.494, 0.0], [-12.497, -4.329, 0.0], [0.0, 0.0, 23.701]], "symbols": ["B", "N", "B", "N", "B", "N", "B", "N", "B", "N", "B", "N", "B", "N", "B", "N", "B", "N", "B", "N", "B", "N", "B", "N", "B", "N", "B", "N", "B", "N", "B", "N", "Pt", "Pt", "Pt", "Pt", "Pt", "Pt", "Pt", "Pt", "Pt", "Pt", "Pt", "Pt", "Pt", "Pt", "Pt", "Pt", "Pt", "Pt", "Pt", "Pt", "Pt", "Pt", "Pt", "Pt", "Pt", "Pt", "Pt", "Pt", "Pt", "Pt", "Pt", "Pt", "Pt", "Pt", "Pt", "Pt", "Pt", "Pt", "Pt", "Pt", "Pt", "Pt", "Pt", "Pt", "Pt", "Pt", "Pt", "Pt"], "positions_A": [[-16.747, 0.593, 16.454], [-16.727, 2.037, 16.436], [-17.981, 2.756, 16.573], [-17.98, 4.197, 16.56], [-14.233, 0.572, 16.189], [-14.223, 2.027, 16.068], [-15.511, 2.738, 16.133], [-15.498, 4.199, 16.08], [-16.769, 4.918, 16.268], [-16.744, 6.365, 16.293], [-11.724, 0.594, 16.433], [-11.74, 2.038, 16.522], [-12.961, 2.763, 16.29], [-12.994, 4.198, 16.422], [-14.221, 4.92, 16.245], [-14.236, 6.356, 16.316], [-10.492, 2.754, 16.655], [-10.495, 4.199, 16.705], [-11.741, 4.922, 16.574], [-11.742, 6.363, 16.657], [-7.987, 2.759, 16.753], [-7.985, 4.202, 16.794], [-9.237, 4.923, 16.76], [-9.238, 6.364, 16.789], [-10.489, 7.083, 16.731], [-10.492, 8.528, 16.744], [-5.483, 2.756, 16.677], [-5.477, 4.199, 16.696], [-6.733, 4.918, 16.738], [-6.724, 6.364, 16.741], [-7.984, 7.084, 16.743], [-7.98, 8.531, 16.764], [-0.019, -0.019, 13.776], [-1.999, 1.898, 13.772], [-4.864, -0.796, 13.77], [-4.032, 3.81, 13.754], [-6.884, 1.084, 13.787], [-9.653, -1.649, 13.786], [-8.889, 2.956, 13.778], [-11.697, 0.264, 13.786], [-11.309, 2.559, 12.53], [-12.057, -2.029, 12.514], [-2.457, -0.399, 12.494], [-1.616, 4.189, 12.475], [-4.476, 1.498, 12.532], [-7.26, -1.222, 12.546], [-6.481, 3.385, 12.545], [-9.294, 0.662, 12.541], [-8.904, 2.976, 11.07], [-9.685, -1.623, 11.07], [-12.497, -4.329, 11.07], [-11.716, 0.271, 11.07], [-2.031, 1.894, 11.07], [-4.843, -0.812, 11.07], [-4.062, 3.788, 11.07], [-6.873, 1.082, 11.07], [-6.483, 3.382, 9.694], [-7.264, -1.218, 9.694], [-11.326, 2.57, 9.694], [-9.295, 0.676, 9.694], [-12.107, -2.029, 9.694], [-2.421, -0.406, 9.694], [-1.64, 4.194, 9.694], [-4.452, 1.488, 9.694], [-4.062, 3.788, 8.208], [-4.843, -0.812, 8.208], [-8.904, 2.976, 8.208], [-6.873, 1.082, 8.208], [-9.685, -1.623, 8.208], [0.0, 0.0, 8.208], [-11.716, 0.271, 8.208], [-2.031, 1.894, 8.208], [-1.64, 4.194, 6.984], [-2.421, -0.406, 6.984], [-6.483, 3.382, 6.984], [-4.452, 1.488, 6.984], [-7.264, -1.218, 6.984], [-11.326, 2.57, 6.984], [-9.295, 0.676, 6.984], [-12.107, -2.029, 6.984]]}}, {"contact_thickness": "7 planes", "contact_strains": [0.0242, -0.0301], "area_A2": 86.56, "weight": 0.5, "values": {"electron_barrier_eV": 2.885, "hole_barrier_eV": 2.736, "work_function_of_slab_underside_eV": 5.376, "vacuum_level_change_on_adding_sheet_eV": -1.285, "rigid_work_of_separation_J_per_m2": 0.639, "spacing_between_outer_planes_A": 2.776}, "largest_force_eV_per_A": 0.031, "structure_from_learned_potential": {"cell_A": [[-1.25, 6.494, 0.0], [-12.497, -4.329, 0.0], [0.0, 0.0, 25.164]], "symbols": ["B", "N", "B", "N", "B", "N", "B", "N", "B", "N", "B", "N", "B", "N", "B", "N", "B", "N", "B", "N", "B", "N", "B", "N", "B", "N", "B", "N", "B", "N", "B", "N", "Pt", "Pt", "Pt", "Pt", "Pt", "Pt", "Pt", "Pt", "Pt", "Pt", "Pt", "Pt", "Pt", "Pt", "Pt", "Pt", "Pt", "Pt", "Pt", "Pt", "Pt", "Pt", "Pt", "Pt", "Pt", "Pt", "Pt", "Pt", "Pt", "Pt", "Pt", "Pt", "Pt", "Pt", "Pt", "Pt", "Pt", "Pt", "Pt", "Pt", "Pt", "Pt", "Pt", "Pt", "Pt", "Pt", "Pt", "Pt", "Pt", "Pt", "Pt", "Pt", "Pt", "Pt", "Pt", "Pt"], "positions_A": [[-15.936, 0.965, 18.015], [-15.937, 2.406, 18.021], [-17.185, 3.13, 18.106], [-17.18, 4.572, 18.127], [-13.463, 0.947, 17.641], [-13.45, 2.404, 17.605], [-14.716, 3.128, 17.781], [-14.694, 4.571, 17.804], [-15.945, 5.293, 17.925], [-15.938, 6.735, 17.896], [-10.919, 0.969, 17.751], [-10.943, 2.405, 17.854], [-12.175, 3.125, 17.727], [-12.19, 4.56, 17.8], [-13.437, 5.27, 17.69], [-13.429, 6.724, 17.584], [-9.689, 3.129, 17.97], [-9.689, 4.572, 18.045], [-10.93, 5.293, 17.869], [-10.939, 6.74, 17.928], [-7.188, 3.132, 18.133], [-7.192, 4.572, 18.156], [-8.441, 5.289, 18.102], [-8.442, 6.734, 18.112], [-9.692, 7.454, 18.032], [-9.691, 8.899, 18.083], [-4.686, 3.129, 18.136], [-4.68, 4.574, 18.145], [-5.938, 5.296, 18.128], [-5.935, 6.743, 18.157], [-7.19, 7.463, 18.131], [-7.19, 8.907, 18.164], [0.023, 0.011, 15.274], [-2.001, 1.914, 15.269], [-4.857, -0.827, 15.303], [-4.09, 3.792, 15.282], [-6.854, 1.068, 15.292], [-9.685, -1.607, 15.287], [-8.887, 2.966, 15.299], [-11.754, 0.271, 15.272], [-11.288, 2.578, 14.036], [-12.092, -2.027, 14.006], [-2.438, -0.399, 14.063], [-1.677, 4.205, 14.018], [-4.441, 1.478, 14.078], [-7.27, -1.223, 14.064], [-6.484, 3.374, 14.063], [-9.288, 0.677, 14.05], [-8.904, 2.976, 12.562], [-9.685, -1.623, 12.562], [-12.497, -4.329, 12.562], [-11.716, 0.271, 12.562], [-2.031, 1.894, 12.562], [-4.843, -0.812, 12.562], [-4.062, 3.788, 12.562], [-6.873, 1.082, 12.562], [-6.483, 3.382, 11.14], [-7.264, -1.218, 11.14], [-11.326, 2.57, 11.14], [-9.295, 0.676, 11.14], [-12.107, -2.029, 11.14], [-2.421, -0.406, 11.14], [-1.64, 4.194, 11.14], [-4.452, 1.488, 11.14], [-4.062, 3.788, 9.735], [-4.843, -0.812, 9.735], [-8.904, 2.976, 9.735], [-6.873, 1.082, 9.735], [-9.685, -1.623, 9.735], [0.0, 0.0, 9.735], [-11.716, 0.271, 9.735], [-2.031, 1.894, 9.735], [-1.64, 4.194, 8.218], [-2.421, -0.406, 8.218], [-6.483, 3.382, 8.218], [-4.452, 1.488, 8.218], [-7.264, -1.218, 8.218], [-11.326, 2.57, 8.218], [-9.295, 0.676, 8.218], [-12.107, -2.029, 8.218], [-11.716, 0.271, 7.0], [0.0, 0.0, 7.0], [-4.062, 3.788, 7.0], [-2.031, 1.894, 7.0], [-4.843, -0.812, 7.0], [-8.904, 2.976, 7.0], [-6.873, 1.082, 7.0], [-9.685, -1.623, 7.0]]}, "structure_after_dft": {"cell_A": [[-1.25, 6.494, 0.0], [-12.497, -4.329, 0.0], [0.0, 0.0, 25.164]], "symbols": ["B", "N", "B", "N", "B", "N", "B", "N", "B", "N", "B", "N", "B", "N", "B", "N", "B", "N", "B", "N", "B", "N", "B", "N", "B", "N", "B", "N", "B", "N", "B", "N", "Pt", "Pt", "Pt", "Pt", "Pt", "Pt", "Pt", "Pt", "Pt", "Pt", "Pt", "Pt", "Pt", "Pt", "Pt", "Pt", "Pt", "Pt", "Pt", "Pt", "Pt", "Pt", "Pt", "Pt", "Pt", "Pt", "Pt", "Pt", "Pt", "Pt", "Pt", "Pt", "Pt", "Pt", "Pt", "Pt", "Pt", "Pt", "Pt", "Pt", "Pt", "Pt", "Pt", "Pt", "Pt", "Pt", "Pt", "Pt", "Pt", "Pt", "Pt", "Pt", "Pt", "Pt", "Pt", "Pt"], "positions_A": [[-15.932, 0.95, 18.023], [-15.932, 2.39, 18.022], [-17.182, 3.115, 18.1], [-17.178, 4.557, 18.126], [-13.456, 0.935, 17.662], [-13.446, 2.391, 17.622], [-14.709, 3.112, 17.784], [-14.691, 4.557, 17.814], [-15.942, 5.28, 17.938], [-15.93, 6.722, 17.92], [-10.92, 0.954, 17.78], [-10.945, 2.39, 17.888], [-12.177, 3.112, 17.748], [-12.186, 4.55, 17.81], [-13.436, 5.262, 17.71], [-13.428, 6.714, 17.609], [-9.693, 3.117, 17.989], [-9.69, 4.559, 18.066], [-10.93, 5.282, 17.906], [-10.94, 6.724, 17.966], [-7.186, 3.119, 18.131], [-7.189, 4.56, 18.163], [-8.438, 5.278, 18.108], [-8.441, 6.724, 18.108], [-9.692, 7.444, 18.042], [-9.692, 8.89, 18.074], [-4.686, 3.113, 18.138], [-4.679, 4.558, 18.145], [-5.936, 5.28, 18.13], [-5.933, 6.725, 18.153], [-7.186, 7.449, 18.128], [-7.188, 8.89, 18.174], [0.025, 0.025, 15.199], [-2.013, 1.924, 15.17], [-4.859, -0.809, 15.203], [-4.09, 3.805, 15.191], [-6.871, 1.055, 15.197], [-9.707, -1.633, 15.183], [-8.884, 2.95, 15.199], [-11.756, 0.265, 15.198], [-11.293, 2.568, 13.964], [-12.104, -2.022, 13.937], [-2.443, -0.392, 13.99], [-1.682, 4.214, 13.961], [-4.452, 1.491, 13.996], [-7.272, -1.234, 13.99], [-6.483, 3.375, 13.999], [-9.291, 0.664, 13.98], [-8.904, 2.976, 12.51], [-9.685, -1.623, 12.51], [-12.497, -4.329, 12.51], [-11.716, 0.271, 12.51], [-2.031, 1.894, 12.51], [-4.843, -0.812, 12.51], [-4.062, 3.788, 12.51], [-6.873, 1.082, 12.51], [-6.483, 3.382, 11.124], [-7.264, -1.218, 11.124], [-11.326, 2.57, 11.124], [-9.295, 0.676, 11.124], [-12.107, -2.029, 11.124], [-2.421, -0.406, 11.124], [-1.64, 4.194, 11.124], [-4.452, 1.488, 11.124], [-4.062, 3.788, 9.756], [-4.843, -0.812, 9.756], [-8.904, 2.976, 9.756], [-6.873, 1.082, 9.756], [-9.685, -1.623, 9.756], [0.0, 0.0, 9.756], [-11.716, 0.271, 9.756], [-2.031, 1.894, 9.756], [-1.64, 4.194, 8.256], [-2.421, -0.406, 8.256], [-6.483, 3.382, 8.256], [-4.452, 1.488, 8.256], [-7.264, -1.218, 8.256], [-11.326, 2.57, 8.256], [-9.295, 0.676, 8.256], [-12.107, -2.029, 8.256], [-11.716, 0.271, 7.06], [0.0, 0.0, 7.06], [-4.062, 3.788, 7.06], [-2.031, 1.894, 7.06], [-4.843, -0.812, 7.06], [-8.904, 2.976, 7.06], [-6.873, 1.082, 7.06], [-9.685, -1.623, 7.06]]}}], "notes_on_the_results": {"notes": ["in the first cell, the atoms of the sheet's lowest plane lie from 2.29 to 3.02 Å over the contact's top plane, and the barriers are means over places that differ by up to 0.91 eV", "in the second cell, the atoms of the sheet's lowest plane lie from 2.42 to 2.98 Å over the contact's top plane, and the barriers are means over places that differ by up to 0.65 eV"]}, "run_times": ["starting structure from the learned potential PET-MAD, 2 runs (80 to 88 atoms): 59 to 92 s each on 16 vCPUs (Intel Xeon).", "r²SCAN+rVV10 relaxation in our DFT code, 2 runs (80 to 88 atoms): 372 to 2,138 s each on 16 vCPUs (AMD EPYC).", "r²SCAN+rVV10 single point in our DFT code, 2 runs (80 to 88 atoms): 96 to 128 s each on 60 vCPUs (Intel Xeon).", "r²SCAN+rVV10 single points on the whole and its two parts in our DFT code, 2 runs (80 to 88 atoms): 216 to 232 s each on 16 vCPUs (AMD EPYC, Intel Xeon)."]}